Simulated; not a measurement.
{"formula": "SmPd2Al3", "space_group": "P6/mmm", "property": "sound speeds, the Debye temperature, and rough estimates of the thermal conductivity", "method": {"name": "Christoffel's equation for sound, starting from the crystal as relaxed in LDA", "program": "dft", "run_in": "LDA", "by_quantity": ["Debye temperature, longitudinal speed of sound, transverse speed of sound: LDA, from the elastic constants"], "in_general": "The elastic constants, from strained cells in the ground state's own method, give the speeds and the Debye temperature. Cahill's model gives the conductivity of a glass, and Slack's formula a rough one for the crystal, with no scattering calculated and the anharmonicity guessed from Poisson's ratio. In our test on 51 measured crystals, with r²SCAN's elastic constants, Slack's was typically off by a factor of 2.6, either way. The ground state's own program gives the stresses. Our own scripts fit the elastic constants to them, and apply the published formulas.", "caveats": ["Our PAW files hold the 4f electrons of Sm in the core, as those of a trivalent ion, so its 4f moments and levels are left out unless a method treats that shell by name."]}, "values": {"longitudinal_sound_speed_of_a_polycrystal_in_km/s": 5.54, "shear_sound_speed_of_a_polycrystal_in_km/s": 3.08, "Debye_mean_of_the_sound_speeds_in_km/s": 3.42, "highest_sound_speed_in_any_direction_in_km/s": 6.09, "lowest_sound_speed_in_any_direction_in_km/s": 2.92, "acoustic_impedance_of_a_polycrystal_in_MRayl": 40.0, "Debye_temperature_from_the_elastic_constants_in_K": 396, "least_lattice_thermal_conductivity_at_300_K_by_Cahill's_model_in_W/(m_K)": 0.88, "lattice_thermal_conductivity_at_300_K_by_Slack's_formula_in_W/(m_K)": null}, "structure": {"cell": {"a": 5.334, "c": 4.15}, "sites": [["Sm", "1a", 0, 0, 0], ["Pd", "2c", "1/3", "2/3", 0], ["Al", "3g", 0.5, 0, 0.5]], "relaxed_in": "LDA", "starting_structure": "a measured one from the Crystallography Open Database"}, "notes_on_the_results": {"notes": ["Sound, from the elastic constants by the DFT code's LDA: in a polycrystal 5.54 km/s lengthwise and 3.08 in shear, from a bulk modulus of 131 GPa, a shear modulus of 68.3 GPa and a density of 7.21 g/cm³. Its acoustic impedance is 40.0 MRayl.", "The three waves' speeds in km/s are 5.33, 3.12 and 2.92 along a; 6.09, 3.12 and 3.12 along c. Over all directions they range from 2.92 to 6.09.", "Debye temperature: 396 K, from a mean speed of 3.42 km/s, which is over the single crystal's directions and weights the slowest waves most.", "Cahill's model gives 0.88 W/(m K) at 300 K for the conductivity that its lattice would have as a glass, which is roughly the least that it could have.", "In LDA it is a metal, whose electrons carry and scatter heat, so Slack's estimate is left out."]}, "run_times": {"this_calculation": ["LDA relaxation in a fixed cell for the elastic constants, 4 runs (6 atoms, 2,704 k-points): from 4 s (1 step) to 37 s (3 steps) on 16 vCPUs (Intel Xeon), summing to 71 s."]}}